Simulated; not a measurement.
{"formula": "Ca3CuGe2", "space_group": "Pnma", "property": "plasma frequency and Fermi velocity", "method": {"name": "r²SCAN", "program": "The DFT code and BoltzTraP2 26.3.1", "known_error": "In our tests on 28 metals, its plasma frequencies missed the measured ones by 13% in the median and were mostly too high, most of all in the magnets Fe and FeSn, at 1.7 and 2.6 times the measured."}, "notes": ["BoltzTraP2 interpolated the bands from 451 irreducible k-points. The sums over the Fermi surface are at 300 K, without spin–orbit coupling. The plasma frequency is Drude's, unscreened. All electrons are taken to have one mean free path λ, which isn't calculated. Correlations that make electrons heavier are left out."], "structure": {"cell": {"a": 11.813, "b": 4.179, "c": 11.997}, "sites": [["Ca", "4c", 0.0562, 0.25, 0.1239], ["Ca", "4c", 0.2075, 0.25, 0.8032], ["Ca", "4c", 0.3829, 0.25, 0.0558], ["Cu", "4c", 0.1297, 0.25, 0.3703], ["Ge", "4c", 0.3019, 0.25, 0.4864], ["Ge", "4c", 0.4696, 0.25, 0.8142]], "relaxed_in": "r²SCAN", "starting_structure": "a calculated one from the Alexandria database"}, "values": {"plasma_frequency_eV": 2.09, "rms_fermi_velocity_1e5_m_per_s": 2.54, "resistivity_times_mean_free_path_1e-16_ohm_m2": 33.6, "lowest_plasma_frequency_eV": 1.16, "highest_plasma_frequency_eV": 3.19, "resistivity_times_mean_free_path_along_best_axis_1e-16_ohm_m2": 16.6, "resistivity_times_mean_free_path_along_worst_axis_1e-16_ohm_m2": 73.4}, "ground_state": {"method": "r²SCAN", "program": "dft", "energy_above_hull_meV_per_atom": 35, "magnetic_order": "none"}, "notes_on_the_results": {"notes": ["The plasma frequency is 3.19 eV along b, 1.25 along a and 1.16 along c, with a root mean square of 2.09. On their own k-mesh, these sums have 0.64 states per eV and atom at the Fermi level.", "The resistivity times λ is 16.6 × 10⁻¹⁶ Ω m² along b, 65.3 along a and 73.4 along c, with a harmonic mean of 33.6."]}, "run_times": {"this_property": ["r²SCAN single point with band energies, 7 runs (24 atoms, 90 k-points): from 39 s (bands at 189 k-points) to 2.2 min (bands at 451 k-points) on 16 vCPUs, summing to 8.1 min.", "BoltzTraP2, band interpolation and Boltzmann transport, 4 runs (24 atoms, 13 bands): from 3 s (32 irreducible k-points) to 4 s (451 irreducible k-points) on 4 vCPUs (AMD EPYC), summing to 14 s.", "Together these used 2.2 vCPU-hours."]}}